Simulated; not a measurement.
{"material": "amorphous Mg₂Y₂O₅ on monolayer WSe₂", "family": "amorphous insulators on monolayer channels", "design": {"channel": "WSe2", "host": "Mg", "guest": "Y", "share": 0.5, "nitrogen": 0}, "what": "one periodic stack of amorphous Mg₂Y₂O₅ and monolayer WSe₂, with two interfaces", "formula": "Mg30W12Y30H8O79Se24", "method": "A stack is periodic, with one perfect trigonal prismatic sheet of 12 formula units between the two faces of a film of the insulator. The film was melted and quenched alone by the learned potential PET-MAD, with every mass set to 25 u, and four hydrogens on each face, which extra anions balance (two H₂O in an oxide). Restraints kept it within 21 Å, the anions apart, and each hydrogen on an anion near its face. That potential, with D3's dispersion, laid the sheet on the film and set the stack's height. Then r²SCAN+rVV10 relaxed its atoms for up to about eight steps at Γ, and r²SCAN at one other k-point lined up the sheet and the film's middle by the potentials at their atoms. The insulator's edges are medians over 6 cells of the glass alone, which PET-MAD quenched and r²SCAN relaxed. They are from PBE0 with 1/ε∞ of exact exchange, in one snapshot of PET-MAD's zero-point and 300 K vibrations. The sheet is cut from the 2H crystal, as r²SCAN+rVV10 relaxes that. Its edges are the free sheet's in HSE06, each moved as spin–orbit coupling moves r²SCAN's. The code is our DFT code, but for the crystal, the spin–orbit shifts and the glass's ε∞, which are VASP's.", "check_against_measurements": {"summary": "This method failed its check, against 20 barriers for holes by photoemission on MoS₂ and WS₂ of one or more layers. A change of insulator was 1.31 eV off (root mean square), where 0.5 was allowed and predicting no change gives 1.28. The values were 1.0 eV off, and the worst, one each of TiO₂ and ZnO, 2.5 eV. Three changes of channel on silica were 0.95 eV off, against 0.57. Six conduction edges by internal photoemission were from 0.4 eV too low to 1.4 eV too high. These figures are from before hydrogen was tethered to the anions in the melt. The channel's gap, which the barrier for electrons subtracts, is unchecked, as are the density, the permittivity and the bonds.", "properties": {}}, "caveats": ["The barriers rest on the dipoles of the film's faces, which the potential and the assumed amount of hydrogen set, and the standard errors leave that out. The potential feels no long-range field, and nothing keeps a film unpolarised. So a stack's barriers are for the film's middle, between faces whose own can differ by 2 eV. An insulator that is grown on a sheet may meet it quite differently, and its screening of the sheet's gap isn't included.", "A stack has a gap if r²SCAN gives it over 0.3 eV at its one k-point. The others are averaged in, and the mean is unsound if they are the majority.", "By our own rule, a cell is partly crystallised if its cations' strongest Bragg peak is over half a perfect crystal's. Glassy ones have 0.15 to 0.4 of it, and some lie between.", "The hybrid's gaps of these glasses can miss those of real films by about 2 eV either way. Silica's is 9.9 eV against a measured 8.9 (Afanas'ev and Stesmans, 2000).", "The quick quench leaves defects in some films, such as molecules of water, or silicon with under four anions."], "this_stack": {"electron_barrier_ev": 2.735, "hole_barrier_ev": 1.174, "r2scan_gap_at_one_k_point_ev": 1.536}, "mean_of_all_stacks": {"electron_barrier_ev": 2.53, "hole_barrier_ev": 1.376, "percent_with_a_gap": 100.0}, "partly_crystallised": false, "strongest_bragg_peak_of_the_cations": 0.27, "closest_pair_across_without_hydrogen": {"atoms": "Se–O", "angstrom": 2.78}, "hydrogens_on_no_anion": 0, "oxygens_with_two_or_more_hydrogens": 0, "quench_ps": 15.0, "structure_from_learned_potential": {"lattice_angstrom": [[11.424, 0.0, 0.0], [-5.712, 9.894, 0.0], [0.0, 0.0, 27.571]], "sites_fractional": [["W", 0.1616, 0.6694, 0.0587], ["Se", 0.832, 0.3369, 0.9978], ["Se", 0.8283, 0.336, 0.1188], ["W", 0.3303, 0.003, 0.058], ["Se", 0.9964, 0.6696, 0.9979], ["Se", 0.9952, 0.6692, 0.1189], ["W", 0.1622, 0.1685, 0.0596], ["Se", 0.8298, 0.8377, 0.9978], ["Se", 0.8297, 0.8358, 0.1194], ["W", 0.3318, 0.5052, 0.0598], ["Se", 0.9965, 0.1689, 0.9997], ["Se", 0.9957, 0.169, 0.1198], ["W", 0.4976, 0.8359, 0.0579], ["Se", 0.1648, 0.5039, 0.0005], ["Se", 0.1625, 0.5033, 0.1196], ["W", 0.498, 0.3376, 0.0586], ["Se", 0.1629, 0.0036, 0.9984], ["Se", 0.1632, 0.0012, 0.1187], ["W", 0.6635, 0.6703, 0.0585], ["Se", 0.3289, 0.3369, 0.0002], ["Se", 0.3307, 0.3363, 0.1195], ["W", 0.8293, 0.0024, 0.0593], ["Se", 0.4964, 0.6685, 0.998], ["Se", 0.4987, 0.6718, 0.1194], ["W", 0.6632, 0.1705, 0.0578], ["Se", 0.3293, 0.8353, 0.9979], ["Se", 0.3299, 0.8342, 0.1171], ["W", 0.8296, 0.5031, 0.0582], ["Se", 0.4961, 0.1704, 0.9977], ["Se", 0.4973, 0.1705, 0.118], ["W", 0.9958, 0.8357, 0.0584], ["Se", 0.6632, 0.5035, 0.9979], ["Se", 0.664, 0.504, 0.1189], ["W", 0.9959, 0.3358, 0.0593], ["Se", 0.6646, 0.0033, 0.9978], ["Se", 0.6614, 0.0042, 0.1186], ["O", 0.6113, 0.5271, 0.4785], ["Y", 0.9, 0.4009, 0.341], ["Mg", 0.18, 0.373, 0.7643], ["O", 0.5179, 0.3637, 0.7813], ["Mg", 0.1341, 0.2717, 0.6521], ["O", 0.7459, 0.9997, 0.6143], ["Mg", 0.8994, 0.764, 0.5719], ["Mg", 0.3971, 0.0349, 0.4398], ["O", 0.0615, 0.0976, 0.3783], ["O", 0.6796, 0.3684, 0.3383], ["O", 0.9406, 0.803, 0.3296], ["O", 0.3659, 0.5237, 0.4907], ["Mg", 0.0742, 0.507, 0.6857], ["O", 0.9288, 0.8358, 0.4342], ["Y", 0.7385, 0.4269, 0.7743], ["O", 0.8942, 0.4697, 0.7133], ["O", 0.9033, 0.4086, 0.5563], ["Y", 0.8063, 0.8443, 0.3751], ["Y", 0.6561, 0.4226, 0.4157], ["Y", 0.6542, 0.0312, 0.7812], ["O", 0.5379, 0.4012, 0.666], ["Y", 0.3863, 0.307, 0.4951], ["O", 0.6381, 0.1805, 0.6249], ["O", 0.113, 0.4051, 0.8247], ["Y", 0.1945, 0.4135, 0.412], ["Y", 0.7276, 0.7821, 0.7512], ["O", 0.3831, 0.3947, 0.3982], ["Y", 0.255, 0.8473, 0.7509], ["Mg", 0.6168, 0.2893, 0.6718], ["Mg", 0.405, 0.6858, 0.7244], ["Mg", 0.7886, 0.7219, 0.482], ["O", 0.2031, 0.004, 0.4344], ["O", 0.9629, 0.929, 0.7658], ["O", 0.9294, 0.5362, 0.2788], ["Y", 0.2899, 0.1749, 0.3792], ["O", 0.2725, 0.1036, 0.5409], ["Y", 0.8428, 0.245, 0.4814], ["O", 0.5129, 0.9934, 0.2935], ["Y", 0.7832, 0.5945, 0.3114], ["O", 0.2974, 0.0476, 0.7652], ["Mg", 0.5349, 0.9648, 0.2241], ["Mg", 0.951, 0.0793, 0.7968], ["O", 0.1626, 0.1998, 0.7956], ["O", 0.0028, 0.9504, 0.2367], ["O", 0.1454, 0.7286, 0.4539], ["O", 0.8861, 0.453, 0.8253], ["O", 0.1209, 0.8561, 0.6947], ["Mg", 0.8569, 0.2711, 0.7186], ["O", 0.815, 0.6434, 0.7601], ["Mg", 0.9724, 0.5534, 0.4622], ["O", 0.6728, 0.8043, 0.4575], ["Y", 0.7409, 0.4646, 0.5422], ["Mg", 0.6506, 0.9457, 0.4254], ["O", 0.6582, 0.1524, 0.8484], ["Y", 0.1429, 0.8839, 0.5076], ["Mg", 0.5851, 0.6492, 0.6533], ["O", 0.6801, 0.6175, 0.3756], ["O", 0.0882, 0.811, 0.5824], ["O", 0.7643, 0.1727, 0.342], ["O", 0.6747, 0.9313, 0.2357], ["O", 0.0474, 0.4222, 0.463], ["Mg", 0.8117, 0.8874, 0.2464], ["Mg", 0.8492, 0.9614, 0.6607], ["Mg", 0.4531, 0.4183, 0.7235], ["O", 0.1114, 0.7334, 0.803], ["O", 0.662, 0.2077, 0.7282], ["O", 0.4094, 0.0705, 0.3627], ["O", 0.6735, 0.1069, 0.529], ["O", 0.7192, 0.8984, 0.8158], ["O", 0.5008, 0.7872, 0.5392], ["O", 0.9105, 0.6549, 0.511], ["O", 0.5257, 0.6127, 0.7296], ["O", 0.8907, 0.7937, 0.8669], ["Mg", 0.1338, 0.268, 0.8678], ["O", 0.4552, 0.5603, 0.5996], ["Y", 0.0197, 0.056, 0.4582], ["Y", 0.7217, 0.9257, 0.5393], ["O", 0.2343, 0.1113, 0.3044], ["Y", 0.3605, 0.7014, 0.6005], ["O", 0.2113, 0.7961, 0.3313], ["Mg", 0.1132, 0.0992, 0.5742], ["O", 0.7837, 0.7668, 0.6715], ["O", 0.7421, 0.9776, 0.7159], ["O", 0.1797, 0.2623, 0.4716], ["Y", 0.8375, 0.2239, 0.5969], ["O", 0.7754, 0.3899, 0.4685], ["Mg", 0.205, 0.8441, 0.6342], ["Mg", 0.5918, 0.1668, 0.3358], ["O", 0.4942, 0.7615, 0.6623], ["O", 0.4593, 0.8779, 0.7449], ["O", 0.1976, 0.6082, 0.5446], ["O", 0.047, 0.0709, 0.6496], ["O", 0.206, 0.5644, 0.7403], ["O", 0.4716, 0.916, 0.428], ["O", 0.2948, 0.2557, 0.8866], ["Mg", 0.0398, 0.0109, 0.3066], ["O", 0.0531, 0.3437, 0.9153], ["O", 0.8765, 0.1972, 0.7797], ["O", 0.9126, 0.5605, 0.3902], ["Y", 0.334, 0.7366, 0.481], ["O", 0.3559, 0.9342, 0.5073], ["O", 0.3955, 0.9254, 0.62], ["Y", 0.5796, 0.9791, 0.6662], ["Y", 0.4737, 0.0896, 0.5602], ["Mg", 0.6886, 0.9914, 0.305], ["O", 0.9523, 0.19, 0.5372], ["O", 0.8423, 0.0839, 0.4316], ["Y", 0.4046, 0.8217, 0.3594], ["O", 0.2227, 0.3018, 0.589], ["O", 0.9874, 0.3126, 0.6641], ["Mg", 0.925, 0.1521, 0.3607], ["Mg", 0.4229, 0.3763, 0.6079], ["O", 0.7225, 0.7321, 0.5513], ["Mg", 0.5304, 0.6231, 0.534], ["Mg", 0.8234, 0.9191, 0.8743], ["O", 0.7131, 0.6861, 0.2564], ["Y", 0.8977, 0.285, 0.8556], ["Mg", 0.0337, 0.6061, 0.5783], ["Mg", 0.0792, 0.5486, 0.8008], ["Y", 0.1389, 0.0592, 0.7215], ["O", 0.8609, 0.9943, 0.3126], ["Y", 0.3057, 0.9793, 0.2895], ["O", 0.3739, 0.9765, 0.2132], ["Y", 0.5128, 0.6079, 0.4203], ["O", 0.8511, 0.588, 0.6102], ["O", 0.6128, 0.8503, 0.3608], ["O", 0.337, 0.6367, 0.4033], ["O", 0.252, 0.3117, 0.7087], ["Mg", 0.9636, 0.7716, 0.8044], ["Y", 0.3505, 0.2068, 0.8159], ["O", 0.0496, 0.3474, 0.3552], ["Y", 0.0697, 0.7871, 0.3896], ["O", 0.4766, 0.2334, 0.4442], ["O", 0.1534, 0.6501, 0.6405], ["O", 0.5218, 0.325, 0.559], ["O", 0.9747, 0.9491, 0.5315], ["Y", 0.9076, 0.6669, 0.6827], ["Y", 0.1521, 0.3963, 0.5292], ["O", 0.9455, 0.1082, 0.8667], ["H", 0.3277, 0.9707, 0.1835], ["H", 0.055, 0.0071, 0.2104], ["H", 0.0197, 0.6104, 0.2737], ["H", 0.6219, 0.651, 0.2456], ["H", 0.9056, 0.7498, 0.8939], ["H", 0.3289, 0.2819, 0.9191], ["H", 0.1089, 0.4404, 0.9145], ["H", 0.605, 0.1254, 0.8775]]}, "structure_after_r2scan": {"lattice_angstrom": [[11.424, 0.0, 0.0], [-5.712, 9.894, 0.0], [0.0, 0.0, 27.571]], "sites_fractional": [["W", 0.0935, 0.6852, 0.0564], ["Se", 0.7629, 0.3523, 0.9957], ["Se", 0.762, 0.3528, 0.117], ["W", 0.2621, 0.0193, 0.0556], ["Se", 0.9282, 0.6852, 0.9953], ["Se", 0.9276, 0.6862, 0.117], ["W", 0.0944, 0.1857, 0.056], ["Se", 0.7624, 0.8535, 0.9952], ["Se", 0.7629, 0.8518, 0.1169], ["W", 0.2618, 0.52, 0.0567], ["Se", 0.9272, 0.1849, 0.996], ["Se", 0.9288, 0.185, 0.1176], ["W", 0.4281, 0.8517, 0.0561], ["Se", 0.0944, 0.5196, 0.9967], ["Se", 0.0946, 0.5192, 0.1174], ["W", 0.4287, 0.3529, 0.0563], ["Se", 0.0957, 0.02, 0.995], ["Se", 0.0957, 0.019, 0.1161], ["W", 0.5954, 0.6859, 0.0561], ["Se", 0.2614, 0.3537, 0.9964], ["Se", 0.2614, 0.3523, 0.1169], ["W", 0.7627, 0.0189, 0.0568], ["Se", 0.4281, 0.6853, 0.9956], ["Se", 0.4295, 0.6864, 0.1171], ["W", 0.5957, 0.1864, 0.0563], ["Se", 0.261, 0.8511, 0.9954], ["Se", 0.2598, 0.8507, 0.1158], ["W", 0.762, 0.5193, 0.0562], ["Se", 0.4297, 0.1863, 0.9956], ["Se", 0.4285, 0.1865, 0.1164], ["W", 0.9289, 0.8524, 0.0557], ["Se", 0.5952, 0.519, 0.9955], ["Se", 0.5954, 0.5194, 0.1168], ["W", 0.9287, 0.3515, 0.0567], ["Se", 0.5959, 0.0192, 0.996], ["Se", 0.5954, 0.0189, 0.1166], ["O", 0.6263, 0.5209, 0.479], ["Y", 0.9141, 0.396, 0.3418], ["Mg", 0.1978, 0.3699, 0.7663], ["O", 0.5353, 0.3602, 0.7824], ["Mg", 0.1503, 0.2666, 0.653], ["O", 0.7632, 0.9938, 0.6142], ["Mg", 0.9141, 0.7583, 0.5724], ["Mg", 0.4107, 0.0285, 0.4402], ["O", 0.0783, 0.0966, 0.379], ["O", 0.6937, 0.3631, 0.3384], ["O", 0.9552, 0.7991, 0.3301], ["O", 0.3811, 0.5197, 0.4909], ["Mg", 0.0936, 0.5029, 0.6863], ["O", 0.943, 0.8312, 0.4346], ["Y", 0.7568, 0.4251, 0.7743], ["O", 0.918, 0.47, 0.7156], ["O", 0.9187, 0.4021, 0.5561], ["Y", 0.8185, 0.8378, 0.3759], ["Y", 0.6696, 0.4172, 0.4159], ["Y", 0.6733, 0.0283, 0.7807], ["O", 0.5493, 0.3898, 0.6672], ["Y", 0.4014, 0.2993, 0.4962], ["O", 0.6554, 0.1744, 0.6258], ["O", 0.131, 0.4036, 0.827], ["Y", 0.2091, 0.4061, 0.4121], ["Y", 0.7452, 0.7783, 0.7512], ["O", 0.3986, 0.3888, 0.3983], ["Y", 0.2746, 0.8454, 0.7516], ["Mg", 0.6329, 0.2828, 0.6722], ["Mg", 0.4223, 0.6812, 0.725], ["Mg", 0.8037, 0.7164, 0.4826], ["O", 0.2173, 0.9993, 0.4353], ["O", 0.9819, 0.9273, 0.7671], ["O", 0.9458, 0.5311, 0.2792], ["Y", 0.3044, 0.1698, 0.3799], ["O", 0.289, 0.0981, 0.5419], ["Y", 0.8592, 0.241, 0.4817], ["O", 0.5265, 0.985, 0.2945], ["Y", 0.7997, 0.5898, 0.3122], ["O", 0.3139, 0.0437, 0.7676], ["Mg", 0.5538, 0.9685, 0.2252], ["Mg", 0.9719, 0.0777, 0.7978], ["O", 0.183, 0.1987, 0.7987], ["O", 0.0164, 0.9486, 0.2365], ["O", 0.1606, 0.7241, 0.4536], ["O", 0.9011, 0.4474, 0.8264], ["O", 0.1414, 0.8558, 0.6959], ["Mg", 0.8759, 0.2695, 0.7189], ["O", 0.8334, 0.641, 0.7601], ["Mg", 0.9878, 0.5489, 0.4616], ["O", 0.6871, 0.7986, 0.4576], ["Y", 0.7566, 0.4588, 0.5422], ["Mg", 0.6636, 0.9399, 0.4255], ["O", 0.679, 0.1419, 0.8509], ["Y", 0.1586, 0.8788, 0.5082], ["Mg", 0.6027, 0.6471, 0.6532], ["O", 0.694, 0.6115, 0.3758], ["O", 0.1022, 0.8057, 0.5837], ["O", 0.7785, 0.1679, 0.3425], ["O", 0.6963, 0.938, 0.2338], ["O", 0.0638, 0.4171, 0.4632], ["Mg", 0.8261, 0.8851, 0.2477], ["Mg", 0.8675, 0.9577, 0.6608], ["Mg", 0.4685, 0.4135, 0.7244], ["O", 0.1289, 0.7299, 0.8029], ["O", 0.6826, 0.2095, 0.7301], ["O", 0.423, 0.0651, 0.3627], ["O", 0.6905, 0.103, 0.5297], ["O", 0.7358, 0.8947, 0.8157], ["O", 0.5172, 0.7829, 0.5398], ["O", 0.9262, 0.6502, 0.5116], ["O", 0.5434, 0.6085, 0.7301], ["O", 0.9078, 0.7899, 0.8674], ["Mg", 0.153, 0.264, 0.8693], ["O", 0.4708, 0.5545, 0.6005], ["Y", 0.0343, 0.0517, 0.4588], ["Y", 0.7392, 0.9214, 0.5388], ["O", 0.2475, 0.1045, 0.3046], ["Y", 0.3765, 0.6978, 0.6005], ["O", 0.2259, 0.7916, 0.3311], ["Mg", 0.1298, 0.0931, 0.5752], ["O", 0.8019, 0.7634, 0.672], ["O", 0.7604, 0.9749, 0.7161], ["O", 0.1964, 0.2571, 0.4723], ["Y", 0.8537, 0.2179, 0.5965], ["O", 0.7916, 0.385, 0.468], ["Mg", 0.222, 0.8409, 0.6347], ["Mg", 0.6061, 0.1619, 0.3368], ["O", 0.5095, 0.7561, 0.6626], ["O", 0.4783, 0.8746, 0.7456], ["O", 0.2128, 0.6031, 0.5453], ["O", 0.0651, 0.0662, 0.651], ["O", 0.2237, 0.5578, 0.7414], ["O", 0.4839, 0.9085, 0.4281], ["O", 0.3164, 0.2572, 0.8889], ["Mg", 0.0535, 0.0052, 0.3078], ["O", 0.0752, 0.3456, 0.9181], ["O", 0.8989, 0.1962, 0.78], ["O", 0.9261, 0.5579, 0.3895], ["Y", 0.3479, 0.7299, 0.4813], ["O", 0.3711, 0.9277, 0.5079], ["O", 0.4123, 0.9215, 0.6203], ["Y", 0.5974, 0.9728, 0.6655], ["Y", 0.4902, 0.0846, 0.5602], ["Mg", 0.7036, 0.9879, 0.3058], ["O", 0.968, 0.1835, 0.5369], ["O", 0.8559, 0.0781, 0.432], ["Y", 0.4169, 0.8127, 0.3597], ["O", 0.2379, 0.2961, 0.5896], ["O", 0.0036, 0.3082, 0.664], ["Mg", 0.9401, 0.1479, 0.3613], ["Mg", 0.4389, 0.3707, 0.6085], ["O", 0.7376, 0.7269, 0.5519], ["Mg", 0.5453, 0.618, 0.5348], ["Mg", 0.8405, 0.9148, 0.8729], ["O", 0.7282, 0.6843, 0.2575], ["Y", 0.9161, 0.2811, 0.8559], ["Mg", 0.0489, 0.5999, 0.5789], ["Mg", 0.0933, 0.5442, 0.8002], ["Y", 0.1577, 0.0557, 0.7225], ["O", 0.8743, 0.989, 0.3133], ["Y", 0.3214, 0.9753, 0.2903], ["O", 0.4005, 0.9897, 0.2126], ["Y", 0.5265, 0.6011, 0.4213], ["O", 0.8649, 0.5806, 0.611], ["O", 0.6261, 0.845, 0.3606], ["O", 0.3512, 0.6291, 0.4036], ["O", 0.2658, 0.3047, 0.7107], ["Mg", 0.982, 0.7692, 0.8043], ["Y", 0.3708, 0.2045, 0.8178], ["O", 0.0639, 0.3436, 0.3556], ["Y", 0.084, 0.7844, 0.3901], ["O", 0.492, 0.2272, 0.445], ["O", 0.1696, 0.647, 0.6416], ["O", 0.5379, 0.3192, 0.5598], ["O", 0.9903, 0.9436, 0.5321], ["Y", 0.9279, 0.6646, 0.6823], ["Y", 0.1686, 0.3913, 0.5294], ["O", 0.9637, 0.1048, 0.8682], ["H", 0.3611, 0.0072, 0.1849], ["H", 0.0737, 0.0154, 0.2134], ["H", 0.0363, 0.6072, 0.2761], ["H", 0.6353, 0.6485, 0.2483], ["H", 0.916, 0.7396, 0.8938], ["H", 0.3638, 0.2958, 0.9186], ["H", 0.1345, 0.4404, 0.9118], ["H", 0.6303, 0.0992, 0.8801]]}, "definitions": "The barrier for holes is the channel's valence edge less the insulator's, and that for electrons is the insulator's conduction edge less the channel's. By our own rule, the glass's valence edge passes over one filled level for every 20 anions, which in oxides usually puts it 0.2 to 0.7 eV under the highest, and with nitrogen can put it further. Its conduction edge passes over up to as many empty levels that are spread over fewer than ten atoms.", "run_times": ["r²SCAN and HSE06 on the channel in our DFT code, 2 runs (3 to 12 atoms): 24 to 45 s each on 16 vCPUs (AMD EPYC, Intel Xeon).", "melt, quench and vibrations of the glass with PET-MAD, 6 runs (108 atoms): 1,428 to 1,977 s each on 4 vCPUs (AMD EPYC).", "r²SCAN relaxation of the glass in our DFT code, 6 runs (108 atoms): 84 to 479 s each on 16 vCPUs (AMD EPYC, Intel Xeon).", "levels of the glass in our DFT code, once with HSE06 and twice with dielectric-dependent PBE0, 6 runs (108 atoms): 195 to 563 s each on 16 vCPUs (AMD EPYC, Intel Xeon).", "melt and quench of the film with PET-MAD, 16 runs (147 atoms): 1,345 to 2,905 s each on 4 vCPUs (AMD EPYC, Intel Xeon).", "relaxation of the sheet on the film with PET-MAD and D3, 16 runs (183 atoms): 555 to 850 s each on 4 vCPUs (AMD EPYC).", "r²SCAN+rVV10 relaxation of the stack in our DFT code, 16 runs (183 atoms): 96 to 164 s each on 16 vCPUs (AMD EPYC, Intel Xeon)."]}